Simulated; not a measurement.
{"formula": "Ga2Se2S", "space_group": "Cc", "property": "refractive index and optical absorption", "method": {"name": "r²SCAN by independent particles, moved to HSE06's gap, without excitons, local fields, phonons or spin–orbit coupling", "program": "dft", "known_error": "In our tests on 54 crystals with direct gaps over 1.2 eV, it missed the refractive index measured below the gap by 3% on average, while Abbe numbers were about a quarter too high, and absorption near the edge was often only half the measured."}, "notes": ["The onsets share the error of HSE06's gap. In our tests on 150 semiconductors to which it gave 1 to 4 eV, HSE06 missed the measured gap by 0.3 eV on average, and was up to about 1 eV too narrow in ionic ones.", "The remaining notes are on the crystal's structure and ground state.", "The gap in r²SCAN is typically 20 to 30% too narrow, by our tests."], "structure": {"cell": {"a": 11.568, "b": 6.802, "c": 7.22, "beta": 120.88}, "sites": [["Ga", "4a", 0, 0.061, 0], ["Ga", "4a", 0.1659, 0.4024, 0.4962], ["Se", "4a", 0.0278, 0.4108, 0.1043], ["Se", "4a", 0.209, 0.0944, 0.6601], ["S", "4a", 0.3668, 0.4253, 0.1241]], "relaxed_in": "r²SCAN", "starting_structure": "a calculated one from the Open Quantum Materials Database"}, "values": {"refractive_index_at_long_wavelengths": 2.5, "electronic_permittivity": 6.25, "refractive_index_at_589_nm": 2.7, "refractive_index_at_589_nm_by_polarisation": {"at 3° from a": 2.65, "along b": 2.7, "nearly perpendicular to the ab plane": 2.74}, "birefringence_at_long_wavelengths": 0.077, "birefringence_at_589_nm": 0.091, "abbe_number": null, "onset_of_direct_absorption_at_1_per_μm_eV": 2.3, "onset_above_band_gap_eV": 0.15, "onset_of_direct_absorption_at_10_per_μm_eV": 3.49, "direct_absorption_at_589_nm_per_μm": 0, "efficiency_of_an_ideal_solar_cell_0.5_μm_thick_by_direct_absorption_percent": 14.5}, "ground_state": {"method": "r²SCAN", "program": "dft", "energy_above_hull_meV_per_atom": 8, "magnetic_order": "none"}, "notes_on_the_results": {"notes": ["Every transition is moved up by 0.51 eV, which makes the least direct gap 2.16 eV, as in HSE06. That is also its band gap, to within 0.02 eV.", "The transition across r²SCAN's least direct gap, at Γ, is allowed: its Kane energy 2|p|²/m is 1.67 eV, as a mean over polarisations.", "Some polarisation reaches 1 per μm at 2.18 eV, and at 2.89 eV all of them do, a spread of 0.71 eV. The first polarisation lies along c and the last nearly perpendicular to the bc plane, 87° apart.", "Up to 9 eV, the mean ε₂, smoothed, has a peak of 9.5 at 6.3 eV.", "The mean index rises by 0.1489 from 656 to 486 nm, for an Abbe number of 11.4, which doesn't count, since the crystal absorbs at or near those wavelengths.", "Sunlight (AM1.5G) offers 11.5 mA/cm² above the band gap of 2.15 eV, of which a film 500 nm thick on a mirror, with no reflection at its front, absorbs 8.6. With only the radiative loss of a perfect absorber with that gap, a film's efficiency would be 14.5%."]}, "run_times": {"this_property": ["HSE06 single point with band energies (10 atoms, 48 k-points, bands at 2 k-points): 33 s on 16 vCPUs (AMD EPYC).", "r²SCAN single point with independent-particle optics, 2 runs (10 atoms, 72 k-points): 24 s (1 k-point for the optics, 18 empty bands) and 9.5 min (46 empty bands) on 4 vCPUs (AMD EPYC).", "Together these used 48 vCPU-minutes."]}}